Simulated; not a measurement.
{"formula": "Ru(NH3)4(HSO3)2", "space_group": "P2_1/c", "property": "refractive index and optical absorption", "method": {"name": "r²SCAN+rVV10 by independent particles, moved to HSE06's gap, without excitons, local fields, phonons or spin–orbit coupling", "program": "dft", "known_error": "In our tests on three crystals of molecules or rare-gas atoms the refractive index was 6 to 9% too high, partly because their relaxed cells are denser than the measured ones."}, "notes": ["If this gap lies between the filled and the empty d levels of Ru, excitations within that shell can absorb light far below it.", "The onsets rest on HSE06's gap, which is too narrow in such crystals, and leave out excitons, which lower a real edge and so take back much of that error, or reverse it. In our two tests, that gap lay 0.3 and 0.4 eV above the measured edge of absorption.", "The remaining notes are on the crystal's structure and ground state.", "In a crystal of molecules, the gap in r²SCAN+rVV10 was typically 35 to 45% narrower than by G₀W₀ in our tests."], "structure": {"cell": {"a": 6.148, "b": 6.864, "c": 11.573, "beta": 115.68}, "sites": [["Ru", "2a", 0, 0, 0], ["O", "4e", 0.0507, 0.0956, 0.6425], ["O", "4e", 0.2998, 0.7175, 0.3726], ["O", "4e", 0.3217, 0.6103, 0.0575], ["N", "4e", 0.1735, 0.1878, 0.9176], ["N", "4e", 0.3162, 0.0082, 0.1786], ["H", "4e", 0.0906, 0.1814, 0.3845], ["H", "4e", 0.1776, 0.1194, 0.8404], ["H", "4e", 0.2234, 0.5327, 0.0903], ["H", "4e", 0.3299, 0.1367, 0.2251], ["H", "4e", 0.3469, 0.2193, 0.9808], ["H", "4e", 0.3204, 0.5982, 0.7415], ["H", "4e", 0.4711, 0.501, 0.6673], ["S", "4e", 0.1412, 0.7398, 0.9358]], "relaxed_in": "r²SCAN+rVV10", "starting_structure": "a measured one from the Crystallography Open Database"}, "values": {"refractive_index_at_long_wavelengths": 1.74, "electronic_permittivity": 3.03, "refractive_index_at_589_nm": 1.76, "refractive_index_at_589_nm_by_polarisation": {"at 50° from c": 1.7, "at 24° from a": 1.78, "along b": 1.81}, "birefringence_at_long_wavelengths": 0.105, "birefringence_at_589_nm": 0.117, "abbe_number": 46, "onset_of_direct_absorption_at_1_per_μm_eV": 5.55, "onset_above_band_gap_eV": 1.05, "onset_of_direct_absorption_at_10_per_μm_eV": 6.13, "direct_absorption_at_589_nm_per_μm": 0, "efficiency_of_an_ideal_solar_cell_0.5_μm_thick_by_direct_absorption_percent": 0.0}, "ground_state": {"method": "r²SCAN+rVV10", "program": "dft", "energy_above_hull_meV_per_atom": 64, "magnetic_order": "none"}, "notes_on_the_results": {"notes": ["Every transition is moved up by 1.50 eV, which makes the least direct gap 4.53 eV, as in HSE06. The band gap in HSE06 is 4.50 eV, and without phonons nothing is absorbed between the two.", "The transition across r²SCAN+rVV10's least direct gap, at Γ, is forbidden or nearly so: its Kane energy 2|p|²/m is under 0.01 eV. The first transition at that point whose mean Kane energy is 1 eV or more lies 1.63 eV higher.", "Direct absorption that is under 1 per μm, but can still matter in a thick piece, begins at the least direct gap of 4.53 eV.", "The polarisations' onsets lie close together: their spread, from where one reaches 1 per μm to where all do, is 0.02 eV.", "Up to 12 eV, the mean ε₂, smoothed by 0.1 eV, has peaks of 2.8 at 6.7 eV, 2.9 at 7.6 eV and 3.8 at 9.6 eV."]}, "run_times": {"this_property": ["HSE06 single point with band energies (54 atoms, 12 k-points, bands at 6 k-points): 14 s on 16 vCPUs (AMD EPYC).", "r²SCAN+rVV10 single point with independent-particle optics (54 atoms, 40 k-points, 225 bands, k·p interpolation between the k-points): 55 s on 16 vCPUs (Intel Xeon).", "r²SCAN+rVV10 single point with independent-particle optics (54 atoms, 40 k-points, 1 k-point for the optics, 82 empty bands): 15 s on 16 vCPUs (AMD EPYC).", "Together these used 22 vCPU-minutes."]}}